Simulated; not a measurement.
{"material": "amorphous Sr₂Y₂O₅ on 4H-SiC", "family": "amorphous insulators on GaN and silicon carbide", "design": {"channel": "4H-SiC", "host": "Y", "guest": "Sr", "share": 0.5, "nitrogen": 0}, "what": "one periodic stack of amorphous Sr₂Y₂O₅ and 4H-SiC(0001), with two interfaces", "formula": "Sr20Y20C120H24O62Si120", "method": "Quenched from the melt with the learned potential PET-MAD, and partly relaxed in r²SCAN with the channel's inner planes held. The barriers use this stack's line-up, HSE06 edges for the channel, and dielectric-dependent PBE0 edges for the vibrating glass. The channel is two mirrored halves, whose backs are capped with hydrogen and face each other across a gap.", "check_against_measurements": {"summary": "Barriers for holes were compared with 18 photoemission values from three groups, mostly of simple oxides on GaN. A change of insulator within one group's values was 0.63 eV off, against 1.03 eV for predicting no change, but among the metal oxides alone it was hardly better than predicting no change. Barriers for electrons failed the same check (1.6 eV off, no better than no change), and oxynitrides, the interface's own dipole and the other properties are unchecked.", "properties": {"barrier for holes": {"bar": "missed, with an error in a change of 0.63 eV, where 0.5 was allowed and predicting no change gives 1.03", "least_change_taken_as_resolved": "0.65 eV"}}, "failed": {"barrier for electrons": "an error in a change of 1.63 eV, against a bar of 0.50 and 1.60 for predicting no change"}}, "known_limit": "Against 12 measured cases on GaN and SiC, ten of this method's conduction edges were within about 0.8 eV, as often high as low. MgO's was about 3 eV too low, and that of an oxide of Al and Ti 1.5 eV too high. So a change in the barrier for electrons between insulators was no better than predicting none.", "caveats": ["By our own rule, a cell is partly crystallised if its cations' strongest Bragg peak is over half a perfect crystal's. Glassy ones have 0.15 to 0.4 of it, and some lie between.", "The hybrid's gaps of these glasses can miss those of real films by about 2 eV either way. Silica's is 9.9 eV against a measured 8.9 (Afanas'ev and Stesmans, 2000), and MgO's barriers on GaN are 2.3 eV for holes and 0.1 for electrons, against a measured 1.2 and 2.8 (Supardan and colleagues, 2019)."], "quench_ps": 13.8, "partly_crystallised": false, "strongest_bragg_peak_of_the_cations": 0.382, "barriers_ev": {"electrons": 0.319, "holes": 1.651}, "r2scan_gap_at_one_k_point_ev": 1.753, "largest_force_left_ev_angstrom": 0.091, "structure_from_learned_potential": {"lattice_angstrom": [[9.228, 5.328, 0.0], [-9.228, 5.328, 0.0], [0.0, 0.0, 48.468]], "sites_fractional": [["Si", 0.9952, 0.4979, 0.5671], ["Si", 0.1686, 0.8361, 0.5693], ["Si", 0.0028, 0.0147, 0.5661], ["Si", 0.1687, 0.338, 0.5663], ["Si", 0.3412, 0.6698, 0.5671], ["Si", 0.3325, 0.171, 0.5679], ["Si", 0.501, 0.5023, 0.5656], ["Si", 0.6726, 0.8341, 0.5641], ["Si", 0.5044, 0.9958, 0.5667], ["Si", 0.6676, 0.3383, 0.5667], ["Si", 0.8383, 0.6706, 0.5653], ["Si", 0.8321, 0.1671, 0.554], ["C", 0.1676, 0.6667, 0.555], ["C", 0.3366, 0.0018, 0.5549], ["C", 0.1701, 0.1732, 0.5525], ["C", 0.3347, 0.5025, 0.5527], ["C", 0.5037, 0.8334, 0.552], ["C", 0.5005, 0.3344, 0.5531], ["C", 0.6694, 0.6664, 0.5519], ["C", 0.8347, 0.0016, 0.5502], ["C", 0.6649, 0.169, 0.5526], ["C", 0.834, 0.5013, 0.5524], ["C", 0.0043, 0.8421, 0.5541], ["C", 0.0004, 0.335, 0.5519], ["Si", 0.1668, 0.6673, 0.5149], ["Si", 0.3331, 0.9997, 0.5149], ["Si", 0.1682, 0.1678, 0.5139], ["Si", 0.3338, 0.5004, 0.5139], ["Si", 0.4994, 0.8325, 0.5136], ["Si", 0.4998, 0.3336, 0.5141], ["Si", 0.6666, 0.6658, 0.5134], ["Si", 0.8338, 0.9989, 0.5118], ["Si", 0.6645, 0.167, 0.5127], ["Si", 0.8333, 0.5006, 0.5138], ["Si", 0.0017, 0.8353, 0.5145], ["Si", 0.0016, 0.335, 0.5125], ["C", 0.1667, 0.5, 0.5006], ["C", 0.3333, 0.8333, 0.5006], ["C", 0.1667, 1.0, 0.5006], ["C", 0.3333, 0.3333, 0.5006], ["C", 0.5, 0.6667, 0.5006], ["C", 0.5, 0.1667, 0.5006], ["C", 0.6667, 0.5, 0.5006], ["C", 0.8333, 0.8333, 0.5006], ["C", 0.6667, 1.0, 0.5006], ["C", 0.8333, 0.3333, 0.5006], ["C", 0.0, 0.6667, 0.5006], ["C", 0.0, 0.1667, 0.5006], ["Si", 0.1667, 0.5, 0.4615], ["Si", 0.3333, 0.8333, 0.4615], ["Si", 0.1667, 1.0, 0.4615], ["Si", 0.3333, 0.3333, 0.4615], ["Si", 0.5, 0.6667, 0.4615], ["Si", 0.5, 0.1667, 0.4615], ["Si", 0.6667, 0.5, 0.4615], ["Si", 0.8333, 0.8333, 0.4615], ["Si", 0.6667, 1.0, 0.4615], ["Si", 0.8333, 0.3333, 0.4615], ["Si", 0.0, 0.6667, 0.4615], ["Si", 0.0, 0.1667, 0.4615], ["C", 0.1667, 0.6667, 0.4485], ["C", 0.3333, 0.0, 0.4485], ["C", 0.1667, 0.1667, 0.4485], ["C", 0.3333, 0.5, 0.4485], ["C", 0.5, 0.8333, 0.4485], ["C", 0.5, 0.3333, 0.4485], ["C", 0.6667, 0.6667, 0.4485], ["C", 0.8333, 0.0, 0.4485], ["C", 0.6667, 0.1667, 0.4485], ["C", 0.8333, 0.5, 0.4485], ["C", 0.0, 0.8333, 0.4485], ["C", 0.0, 0.3333, 0.4485], ["Si", 0.1667, 0.6667, 0.4096], ["Si", 0.3333, 0.0, 0.4096], ["Si", 0.1667, 0.1667, 0.4096], ["Si", 0.3333, 0.5, 0.4096], ["Si", 0.5, 0.8333, 0.4096], ["Si", 0.5, 0.3333, 0.4096], ["Si", 0.6667, 0.6667, 0.4096], ["Si", 0.8333, 0.0, 0.4096], ["Si", 0.6667, 0.1667, 0.4096], ["Si", 0.8333, 0.5, 0.4096], ["Si", 0.0, 0.8333, 0.4096], ["Si", 0.0, 0.3333, 0.4096], ["C", 1.0, 0.5, 0.3967], ["C", 0.1667, 0.8333, 0.3967], ["C", 0.0, 0.0, 0.3967], ["C", 0.1667, 0.3333, 0.3967], ["C", 0.3333, 0.6667, 0.3967], ["C", 0.3333, 0.1667, 0.3967], ["C", 0.5, 0.5, 0.3967], ["C", 0.6667, 0.8333, 0.3967], ["C", 0.5, 1.0, 0.3967], ["C", 0.6667, 0.3333, 0.3967], ["C", 0.8333, 0.6667, 0.3967], ["C", 0.8333, 0.1667, 0.3967], ["Si", 1.0, 0.5, 0.3576], ["Si", 0.1667, 0.8333, 0.3576], ["Si", 0.0, 0.0, 0.3576], ["Si", 0.1667, 0.3333, 0.3576], ["Si", 0.3333, 0.6667, 0.3576], ["Si", 0.3333, 0.1667, 0.3576], ["Si", 0.5, 0.5, 0.3576], ["Si", 0.6667, 0.8333, 0.3576], ["Si", 0.5, 1.0, 0.3576], ["Si", 0.6667, 0.3333, 0.3576], ["Si", 0.8333, 0.6667, 0.3576], ["Si", 0.8333, 0.1667, 0.3576], ["C", 0.1667, 0.6667, 0.3446], ["C", 0.3333, 0.0, 0.3446], ["C", 0.1667, 0.1667, 0.3446], ["C", 0.3333, 0.5, 0.3446], ["C", 0.5, 0.8333, 0.3446], ["C", 0.5, 0.3333, 0.3446], ["C", 0.6667, 0.6667, 0.3446], ["C", 0.8333, 0.0, 0.3446], ["C", 0.6667, 0.1667, 0.3446], ["C", 0.8333, 0.5, 0.3446], ["C", 0.0, 0.8333, 0.3446], ["C", 0.0, 0.3333, 0.3446], ["H", 0.1667, 0.6667, 0.3225], ["H", 0.3333, 0.0, 0.3225], ["H", 0.1667, 0.1667, 0.3225], ["H", 0.3333, 0.5, 0.3225], ["H", 0.5, 0.8333, 0.3225], ["H", 0.5, 0.3333, 0.3225], ["H", 0.6667, 0.6667, 0.3225], ["H", 0.8333, 0.0, 0.3225], ["H", 0.6667, 0.1667, 0.3225], ["H", 0.8333, 0.5, 0.3225], ["H", 0.0, 0.8333, 0.3225], ["H", 0.0, 0.3333, 0.3225], ["Si", 0.9999, 0.5038, 0.9991], ["Si", 0.168, 0.8382, 0.9981], ["Si", 0.0021, 0.005, 0.9978], ["Si", 0.1647, 0.335, 0.0086], ["Si", 0.3361, 0.6708, 0.9981], ["Si", 0.3348, 0.1676, 0.9995], ["Si", 0.4915, 0.4924, 0.9984], ["Si", 0.6654, 0.8327, 0.0077], ["Si", 0.4991, 0.0066, 0.999], ["Si", 0.6693, 0.3352, 0.9979], ["Si", 0.8317, 0.6646, 0.9983], ["Si", 0.8283, 0.1644, 0.9987], ["C", 0.1687, 0.6698, 0.0119], ["C", 0.3324, 0.0014, 0.0132], ["C", 0.1668, 0.168, 0.0134], ["C", 0.3327, 0.5028, 0.0132], ["C", 0.5003, 0.8374, 0.0129], ["C", 0.5015, 0.3338, 0.0125], ["C", 0.6617, 0.6626, 0.0121], ["C", 0.8341, 0.0008, 0.0127], ["C", 0.667, 0.1689, 0.0127], ["C", 0.8332, 0.5012, 0.0128], ["C", 0.9983, 0.8356, 0.0114], ["C", 0.9958, 0.3324, 0.0128], ["Si", 0.1668, 0.6678, 0.0511], ["Si", 0.3334, 0.0004, 0.0516], ["Si", 0.167, 0.1657, 0.0526], ["Si", 0.3339, 0.5011, 0.0526], ["Si", 0.4991, 0.8345, 0.0524], ["Si", 0.5009, 0.3331, 0.0513], ["Si", 0.666, 0.6647, 0.0522], ["Si", 0.834, 0.0006, 0.0524], ["Si", 0.6663, 0.1675, 0.0514], ["Si", 0.8335, 0.5005, 0.0514], ["Si", 1.0, 0.8334, 0.0509], ["Si", 0.9982, 0.3335, 0.0525], ["C", 0.1667, 0.5, 0.0648], ["C", 0.3333, 0.8333, 0.0648], ["C", 0.1667, 1.0, 0.0648], ["C", 0.3333, 0.3333, 0.0648], ["C", 0.5, 0.6667, 0.0648], ["C", 0.5, 0.1667, 0.0648], ["C", 0.6667, 0.5, 0.0648], ["C", 0.8333, 0.8333, 0.0648], ["C", 0.6667, 1.0, 0.0648], ["C", 0.8333, 0.3333, 0.0648], ["C", 0.0, 0.6667, 0.0648], ["C", 0.0, 0.1667, 0.0648], ["Si", 0.1667, 0.5, 0.1039], ["Si", 0.3333, 0.8333, 0.1039], ["Si", 0.1667, 1.0, 0.1039], ["Si", 0.3333, 0.3333, 0.1039], ["Si", 0.5, 0.6667, 0.1039], ["Si", 0.5, 0.1667, 0.1039], ["Si", 0.6667, 0.5, 0.1039], ["Si", 0.8333, 0.8333, 0.1039], ["Si", 0.6667, 1.0, 0.1039], ["Si", 0.8333, 0.3333, 0.1039], ["Si", 0.0, 0.6667, 0.1039], ["Si", 0.0, 0.1667, 0.1039], ["C", 0.1667, 0.6667, 0.1169], ["C", 0.3333, 0.0, 0.1169], ["C", 0.1667, 0.1667, 0.1169], ["C", 0.3333, 0.5, 0.1169], ["C", 0.5, 0.8333, 0.1169], ["C", 0.5, 0.3333, 0.1169], ["C", 0.6667, 0.6667, 0.1169], ["C", 0.8333, 0.0, 0.1169], ["C", 0.6667, 0.1667, 0.1169], ["C", 0.8333, 0.5, 0.1169], ["C", 0.0, 0.8333, 0.1169], ["C", 0.0, 0.3333, 0.1169], ["Si", 0.1667, 0.6667, 0.1559], ["Si", 0.3333, 0.0, 0.1559], ["Si", 0.1667, 0.1667, 0.1559], ["Si", 0.3333, 0.5, 0.1559], ["Si", 0.5, 0.8333, 0.1559], ["Si", 0.5, 0.3333, 0.1559], ["Si", 0.6667, 0.6667, 0.1559], ["Si", 0.8333, 0.0, 0.1559], ["Si", 0.6667, 0.1667, 0.1559], ["Si", 0.8333, 0.5, 0.1559], ["Si", 0.0, 0.8333, 0.1559], ["Si", 0.0, 0.3333, 0.1559], ["C", 1.0, 0.5, 0.1687], ["C", 0.1667, 0.8333, 0.1687], ["C", 0.0, 0.0, 0.1687], ["C", 0.1667, 0.3333, 0.1687], ["C", 0.3333, 0.6667, 0.1687], ["C", 0.3333, 0.1667, 0.1687], ["C", 0.5, 0.5, 0.1687], ["C", 0.6667, 0.8333, 0.1687], ["C", 0.5, 1.0, 0.1687], ["C", 0.6667, 0.3333, 0.1687], ["C", 0.8333, 0.6667, 0.1687], ["C", 0.8333, 0.1667, 0.1687], ["Si", 1.0, 0.5, 0.2078], ["Si", 0.1667, 0.8333, 0.2078], ["Si", 0.0, 0.0, 0.2078], ["Si", 0.1667, 0.3333, 0.2078], ["Si", 0.3333, 0.6667, 0.2078], ["Si", 0.3333, 0.1667, 0.2078], ["Si", 0.5, 0.5, 0.2078], ["Si", 0.6667, 0.8333, 0.2078], ["Si", 0.5, 1.0, 0.2078], ["Si", 0.6667, 0.3333, 0.2078], ["Si", 0.8333, 0.6667, 0.2078], ["Si", 0.8333, 0.1667, 0.2078], ["C", 0.1667, 0.6667, 0.2208], ["C", 0.3333, 0.0, 0.2208], ["C", 0.1667, 0.1667, 0.2208], ["C", 0.3333, 0.5, 0.2208], ["C", 0.5, 0.8333, 0.2208], ["C", 0.5, 0.3333, 0.2208], ["C", 0.6667, 0.6667, 0.2208], ["C", 0.8333, 0.0, 0.2208], ["C", 0.6667, 0.1667, 0.2208], ["C", 0.8333, 0.5, 0.2208], ["C", 0.0, 0.8333, 0.2208], ["C", 0.0, 0.3333, 0.2208], ["H", 0.1667, 0.6667, 0.2429], ["H", 0.3333, 0.0, 0.2429], ["H", 0.1667, 0.1667, 0.2429], ["H", 0.3333, 0.5, 0.2429], ["H", 0.5, 0.8333, 0.2429], ["H", 0.5, 0.3333, 0.2429], ["H", 0.6667, 0.6667, 0.2429], ["H", 0.8333, 0.0, 0.2429], ["H", 0.6667, 0.1667, 0.2429], ["H", 0.8333, 0.5, 0.2429], ["H", 0.0, 0.8333, 0.2429], ["H", 0.0, 0.3333, 0.2429], ["Y", 0.567, 0.834, 0.6285], ["O", 0.4239, 0.7909, 0.6663], ["Y", 0.2715, 0.6352, 0.6972], ["O", 0.4273, 0.2606, 0.9127], ["O", 0.3643, 0.6323, 0.7372], ["O", 0.8475, 0.397, 0.7953], ["Sr", 0.9444, 0.2386, 0.8061], ["O", 0.1262, 0.8371, 0.9069], ["O", 0.5008, 0.5052, 0.5993], ["O", 0.7691, 0.1278, 0.9047], ["Sr", 0.3094, 0.3692, 0.6335], ["Y", 0.6142, 0.926, 0.8183], ["O", 0.5904, 0.9882, 0.7741], ["O", 0.8271, 0.158, 0.9658], ["Sr", 0.9302, 0.843, 0.9322], ["Sr", 0.9788, 0.8734, 0.6268], ["O", 0.8457, 0.6666, 0.5987], ["O", 0.9295, 0.2788, 0.8542], ["O", 0.226, 0.8113, 0.7155], ["Y", 0.3739, 0.6062, 0.8257], ["O", 0.8871, 0.8535, 0.877], ["Sr", 0.313, 0.8721, 0.7682], ["O", 0.6788, 0.3397, 0.9644], ["Sr", 0.6817, 0.237, 0.7609], ["O", 0.3617, 0.6795, 0.9658], ["O", 0.2284, 0.0409, 0.7855], ["Sr", 0.6009, 0.7843, 0.7538], ["O", 0.0098, 0.0324, 0.9652], ["Y", 0.1652, 0.4965, 0.7594], ["O", 0.6584, 0.687, 0.9197], ["Y", 0.4284, 0.1536, 0.8174], ["O", 0.5292, 0.3684, 0.6559], ["O", 0.0828, 0.4144, 0.9197], ["O", 0.7156, 0.0559, 0.6504], ["O", 0.5189, 0.7883, 0.8539], ["O", 0.8443, 0.0077, 0.8277], ["O", 0.0881, 0.655, 0.7707], ["Y", 0.8883, 0.0684, 0.8751], ["Y", 0.1221, 0.4202, 0.8766], ["O", 0.4678, 0.4729, 0.9657], ["Y", 0.0543, 0.596, 0.8146], ["O", 0.1648, 0.4476, 0.6665], ["O", 0.3659, 0.6809, 0.6007], ["O", 0.4116, 0.8951, 0.9127], ["O", 0.3251, 0.1804, 0.6012], ["O", 0.9129, 0.6726, 0.8325], ["Sr", 0.8986, 0.2153, 0.6162], ["O", 0.0596, 0.4888, 0.7199], ["O", 0.5049, 0.3042, 0.7792], ["O", 0.321, 0.1639, 0.9667], ["O", 0.5324, 0.9931, 0.5996], ["Y", 0.629, 0.4829, 0.9358], ["Y", 0.6693, 0.5251, 0.6251], ["Sr", 0.7044, 0.2706, 0.8693], ["Y", 0.3338, 0.2603, 0.8732], ["O", 0.347, 0.1963, 0.7196], ["O", 0.9765, 0.469, 0.6], ["O", 0.9918, 0.0486, 0.5983], ["Sr", 0.5985, 0.8955, 0.9356], ["Y", 0.5658, 0.3236, 0.6972], ["Y", 0.9644, 0.6835, 0.8793], ["Sr", 0.1857, 0.6683, 0.9343], ["Y", 0.7749, 0.7697, 0.6889], ["Sr", 0.6831, 0.5157, 0.807], ["Y", 0.8566, 0.3212, 0.9351], ["Y", 0.5975, 0.0068, 0.6879], ["O", 0.5368, 0.3501, 0.8438], ["O", 0.7041, 0.8473, 0.5964], ["O", 0.7084, 0.2311, 0.7095], ["O", 0.5611, 0.0799, 0.8361], ["Sr", 0.9678, 0.6391, 0.7288], ["O", 0.8111, 0.6526, 0.9654], ["O", 0.2615, 0.0645, 0.8481], ["O", 0.1659, 0.4622, 0.8053], ["O", 0.6991, 0.7228, 0.6479], ["O", 0.9976, 0.4937, 0.9663], ["O", 0.7117, 0.9077, 0.7102], ["O", 0.4958, 0.0085, 0.966], ["Sr", 0.3446, 0.8729, 0.8656], ["O", 0.1531, 0.3488, 0.5991], ["O", 0.8085, 0.4828, 0.9048], ["O", 0.1064, 0.2693, 0.754], ["Sr", 0.6268, 0.6632, 0.8727], ["O", 0.0103, 0.8863, 0.6803], ["Y", 0.2875, 0.2256, 0.7602], ["Sr", 0.4824, 0.1387, 0.6289], ["Sr", 0.168, 0.6275, 0.628], ["O", 0.72, 0.565, 0.7099], ["O", 0.1719, 0.8476, 0.9648], ["Sr", 0.972, 0.2647, 0.7019], ["O", 0.3155, 0.7731, 0.8131], ["O", 0.5708, 0.6822, 0.8008], ["O", 0.3418, 0.4686, 0.8629], ["O", 0.1214, 0.6198, 0.862], ["O", 0.1138, 0.2008, 0.8891], ["O", 0.164, 0.8319, 0.603], ["Sr", 0.2032, 0.276, 0.9399], ["Sr", 0.0246, 0.9312, 0.826], ["O", 0.4421, 0.0853, 0.6775], ["Y", 0.2356, 0.9915, 0.6963], ["Y", 0.3424, 0.0224, 0.9348], ["O", 0.6661, 0.336, 0.6004]]}, "structure_after_r2scan": {"lattice_angstrom": [[9.228, 5.328, 0.0], [-9.228, 5.328, 0.0], [0.0, 0.0, 48.468]], "sites_fractional": [["Si", 0.9929, 0.4955, 0.5668], ["Si", 0.1666, 0.835, 0.5694], ["Si", 0.0026, 0.0142, 0.5663], ["Si", 0.1676, 0.3369, 0.5654], ["Si", 0.3396, 0.668, 0.5665], ["Si", 0.3311, 0.1694, 0.5673], ["Si", 0.4989, 0.5, 0.5654], ["Si", 0.6723, 0.8325, 0.5641], ["Si", 0.5046, 0.9935, 0.5666], ["Si", 0.6653, 0.3343, 0.5663], ["Si", 0.8346, 0.6662, 0.5654], ["Si", 0.8314, 0.1656, 0.5547], ["C", 0.1662, 0.6658, 0.5551], ["C", 0.336, 0.0003, 0.5551], ["C", 0.1689, 0.1714, 0.5522], ["C", 0.3339, 0.5014, 0.5524], ["C", 0.5033, 0.8316, 0.5519], ["C", 0.4993, 0.333, 0.5529], ["C", 0.6675, 0.6644, 0.552], ["C", 0.8341, 0.0007, 0.5504], ["C", 0.6643, 0.1667, 0.5524], ["C", 0.8321, 0.4988, 0.5523], ["C", 0.0016, 0.8396, 0.5546], ["C", 0.9992, 0.3338, 0.5516], ["Si", 0.1664, 0.667, 0.5149], ["Si", 0.3331, 0.9993, 0.515], ["Si", 0.1679, 0.1674, 0.5138], ["Si", 0.3339, 0.5002, 0.5137], ["Si", 0.4995, 0.8321, 0.5135], ["Si", 0.4998, 0.3336, 0.5141], ["Si", 0.6661, 0.6654, 0.5135], ["Si", 0.8337, 0.999, 0.5119], ["Si", 0.6648, 0.1667, 0.5126], ["Si", 0.8329, 0.5002, 0.5138], ["Si", 0.0012, 0.8351, 0.5147], ["Si", 0.001, 0.3344, 0.5124], ["C", 0.1667, 0.5, 0.5006], ["C", 0.3333, 0.8333, 0.5006], ["C", 0.1667, 1.0, 0.5006], ["C", 0.3333, 0.3333, 0.5006], ["C", 0.5, 0.6667, 0.5006], ["C", 0.5, 0.1667, 0.5006], ["C", 0.6667, 0.5, 0.5006], ["C", 0.8333, 0.8333, 0.5006], ["C", 0.6667, 1.0, 0.5006], ["C", 0.8333, 0.3333, 0.5006], ["C", 0.0, 0.6667, 0.5006], ["C", 0.0, 0.1667, 0.5006], ["Si", 0.1667, 0.5, 0.4615], ["Si", 0.3333, 0.8333, 0.4615], ["Si", 0.1667, 1.0, 0.4615], ["Si", 0.3333, 0.3333, 0.4615], ["Si", 0.5, 0.6667, 0.4615], ["Si", 0.5, 0.1667, 0.4615], ["Si", 0.6667, 0.5, 0.4615], ["Si", 0.8333, 0.8333, 0.4615], ["Si", 0.6667, 1.0, 0.4615], ["Si", 0.8333, 0.3333, 0.4615], ["Si", 0.0, 0.6667, 0.4615], ["Si", 0.0, 0.1667, 0.4615], ["C", 0.1667, 0.6667, 0.4485], ["C", 0.3333, 0.0, 0.4485], ["C", 0.1667, 0.1667, 0.4485], ["C", 0.3333, 0.5, 0.4485], ["C", 0.5, 0.8333, 0.4485], ["C", 0.5, 0.3333, 0.4485], ["C", 0.6667, 0.6667, 0.4485], ["C", 0.8333, 0.0, 0.4485], ["C", 0.6667, 0.1667, 0.4485], ["C", 0.8333, 0.5, 0.4485], ["C", 0.0, 0.8333, 0.4485], ["C", 0.0, 0.3333, 0.4485], ["Si", 0.1667, 0.6667, 0.4096], ["Si", 0.3333, 0.0, 0.4096], ["Si", 0.1667, 0.1667, 0.4096], ["Si", 0.3333, 0.5, 0.4096], ["Si", 0.5, 0.8333, 0.4096], ["Si", 0.5, 0.3333, 0.4096], ["Si", 0.6667, 0.6667, 0.4096], ["Si", 0.8333, 0.0, 0.4096], ["Si", 0.6667, 0.1667, 0.4096], ["Si", 0.8333, 0.5, 0.4096], ["Si", 0.0, 0.8333, 0.4096], ["Si", 0.0, 0.3333, 0.4096], ["C", 1.0, 0.5, 0.3967], ["C", 0.1667, 0.8333, 0.3967], ["C", 0.0, 0.0, 0.3967], ["C", 0.1667, 0.3333, 0.3967], ["C", 0.3333, 0.6667, 0.3967], ["C", 0.3333, 0.1667, 0.3967], ["C", 0.5, 0.5, 0.3967], ["C", 0.6667, 0.8333, 0.3967], ["C", 0.5, 1.0, 0.3967], ["C", 0.6667, 0.3333, 0.3967], ["C", 0.8333, 0.6667, 0.3967], ["C", 0.8333, 0.1667, 0.3967], ["Si", 1.0, 0.5, 0.3576], ["Si", 0.1667, 0.8333, 0.3576], ["Si", 0.0, 0.0, 0.3576], ["Si", 0.1667, 0.3333, 0.3576], ["Si", 0.3333, 0.6667, 0.3576], ["Si", 0.3333, 0.1667, 0.3576], ["Si", 0.5, 0.5, 0.3576], ["Si", 0.6667, 0.8333, 0.3576], ["Si", 0.5, 1.0, 0.3576], ["Si", 0.6667, 0.3333, 0.3576], ["Si", 0.8333, 0.6667, 0.3576], ["Si", 0.8333, 0.1667, 0.3576], ["C", 0.1667, 0.6667, 0.3446], ["C", 0.3333, 0.0, 0.3446], ["C", 0.1667, 0.1667, 0.3446], ["C", 0.3333, 0.5, 0.3446], ["C", 0.5, 0.8333, 0.3446], ["C", 0.5, 0.3333, 0.3446], ["C", 0.6667, 0.6667, 0.3446], ["C", 0.8333, 0.0, 0.3446], ["C", 0.6667, 0.1667, 0.3446], ["C", 0.8333, 0.5, 0.3446], ["C", 0.0, 0.8333, 0.3446], ["C", 0.0, 0.3333, 0.3446], ["H", 0.1667, 0.6667, 0.3225], ["H", 0.3333, 0.0, 0.3225], ["H", 0.1667, 0.1667, 0.3225], ["H", 0.3333, 0.5, 0.3225], ["H", 0.5, 0.8333, 0.3225], ["H", 0.5, 0.3333, 0.3225], ["H", 0.6667, 0.6667, 0.3225], ["H", 0.8333, 0.0, 0.3225], ["H", 0.6667, 0.1667, 0.3225], ["H", 0.8333, 0.5, 0.3225], ["H", 0.0, 0.8333, 0.3225], ["H", 0.0, 0.3333, 0.3225], ["Si", 0.9986, 0.5005, 0.999], ["Si", 0.1679, 0.8354, 0.9977], ["Si", 0.9996, 0.9992, 0.9976], ["Si", 0.1646, 0.3335, 0.0086], ["Si", 0.3361, 0.6685, 0.9984], ["Si", 0.3345, 0.1663, 0.9997], ["Si", 0.4917, 0.4908, 0.9987], ["Si", 0.6653, 0.8309, 0.0078], ["Si", 0.501, 0.0041, 0.9994], ["Si", 0.6685, 0.3322, 0.9983], ["Si", 0.8308, 0.6618, 0.998], ["Si", 0.8297, 0.1627, 0.9994], ["C", 0.1678, 0.6674, 0.0116], ["C", 0.3328, 0.9995, 0.0129], ["C", 0.1651, 0.1655, 0.0129], ["C", 0.3326, 0.5009, 0.0133], ["C", 0.5, 0.835, 0.0132], ["C", 0.5012, 0.3319, 0.0127], ["C", 0.6621, 0.6613, 0.0121], ["C", 0.8341, 0.9984, 0.0129], ["C", 0.6675, 0.167, 0.013], ["C", 0.8327, 0.4991, 0.0127], ["C", 0.9983, 0.8322, 0.0112], ["C", 0.9964, 0.3314, 0.0132], ["Si", 0.1665, 0.6672, 0.0508], ["Si", 0.3336, 0.0002, 0.0514], ["Si", 0.1666, 0.1654, 0.0525], ["Si", 0.3336, 0.5006, 0.0526], ["Si", 0.4992, 0.8342, 0.0525], ["Si", 0.5008, 0.3326, 0.0513], ["Si", 0.6662, 0.6647, 0.0521], ["Si", 0.8337, 0.9999, 0.0524], ["Si", 0.6664, 0.1672, 0.0515], ["Si", 0.8335, 0.5003, 0.0512], ["Si", 0.9998, 0.8326, 0.0507], ["Si", 0.9984, 0.3334, 0.0526], ["C", 0.1667, 0.5, 0.0648], ["C", 0.3333, 0.8333, 0.0648], ["C", 0.1667, 1.0, 0.0648], ["C", 0.3333, 0.3333, 0.0648], ["C", 0.5, 0.6667, 0.0648], ["C", 0.5, 0.1667, 0.0648], ["C", 0.6667, 0.5, 0.0648], ["C", 0.8333, 0.8333, 0.0648], ["C", 0.6667, 1.0, 0.0648], ["C", 0.8333, 0.3333, 0.0648], ["C", 0.0, 0.6667, 0.0648], ["C", 0.0, 0.1667, 0.0648], ["Si", 0.1667, 0.5, 0.1039], ["Si", 0.3333, 0.8333, 0.1039], ["Si", 0.1667, 1.0, 0.1039], ["Si", 0.3333, 0.3333, 0.1039], ["Si", 0.5, 0.6667, 0.1039], ["Si", 0.5, 0.1667, 0.1039], ["Si", 0.6667, 0.5, 0.1039], ["Si", 0.8333, 0.8333, 0.1039], ["Si", 0.6667, 1.0, 0.1039], ["Si", 0.8333, 0.3333, 0.1039], ["Si", 0.0, 0.6667, 0.1039], ["Si", 0.0, 0.1667, 0.1039], ["C", 0.1667, 0.6667, 0.1169], ["C", 0.3333, 0.0, 0.1169], ["C", 0.1667, 0.1667, 0.1169], ["C", 0.3333, 0.5, 0.1169], ["C", 0.5, 0.8333, 0.1169], ["C", 0.5, 0.3333, 0.1169], ["C", 0.6667, 0.6667, 0.1169], ["C", 0.8333, 0.0, 0.1169], ["C", 0.6667, 0.1667, 0.1169], ["C", 0.8333, 0.5, 0.1169], ["C", 0.0, 0.8333, 0.1169], ["C", 0.0, 0.3333, 0.1169], ["Si", 0.1667, 0.6667, 0.1559], ["Si", 0.3333, 0.0, 0.1559], ["Si", 0.1667, 0.1667, 0.1559], ["Si", 0.3333, 0.5, 0.1559], ["Si", 0.5, 0.8333, 0.1559], ["Si", 0.5, 0.3333, 0.1559], ["Si", 0.6667, 0.6667, 0.1559], ["Si", 0.8333, 0.0, 0.1559], ["Si", 0.6667, 0.1667, 0.1559], ["Si", 0.8333, 0.5, 0.1559], ["Si", 0.0, 0.8333, 0.1559], ["Si", 0.0, 0.3333, 0.1559], ["C", 1.0, 0.5, 0.1687], ["C", 0.1667, 0.8333, 0.1687], ["C", 0.0, 0.0, 0.1687], ["C", 0.1667, 0.3333, 0.1687], ["C", 0.3333, 0.6667, 0.1687], ["C", 0.3333, 0.1667, 0.1687], ["C", 0.5, 0.5, 0.1687], ["C", 0.6667, 0.8333, 0.1687], ["C", 0.5, 1.0, 0.1687], ["C", 0.6667, 0.3333, 0.1687], ["C", 0.8333, 0.6667, 0.1687], ["C", 0.8333, 0.1667, 0.1687], ["Si", 1.0, 0.5, 0.2078], ["Si", 0.1667, 0.8333, 0.2078], ["Si", 0.0, 0.0, 0.2078], ["Si", 0.1667, 0.3333, 0.2078], ["Si", 0.3333, 0.6667, 0.2078], ["Si", 0.3333, 0.1667, 0.2078], ["Si", 0.5, 0.5, 0.2078], ["Si", 0.6667, 0.8333, 0.2078], ["Si", 0.5, 1.0, 0.2078], ["Si", 0.6667, 0.3333, 0.2078], ["Si", 0.8333, 0.6667, 0.2078], ["Si", 0.8333, 0.1667, 0.2078], ["C", 0.1667, 0.6667, 0.2208], ["C", 0.3333, 0.0, 0.2208], ["C", 0.1667, 0.1667, 0.2208], ["C", 0.3333, 0.5, 0.2208], ["C", 0.5, 0.8333, 0.2208], ["C", 0.5, 0.3333, 0.2208], ["C", 0.6667, 0.6667, 0.2208], ["C", 0.8333, 0.0, 0.2208], ["C", 0.6667, 0.1667, 0.2208], ["C", 0.8333, 0.5, 0.2208], ["C", 0.0, 0.8333, 0.2208], ["C", 0.0, 0.3333, 0.2208], ["H", 0.1667, 0.6667, 0.2429], ["H", 0.3333, 0.0, 0.2429], ["H", 0.1667, 0.1667, 0.2429], ["H", 0.3333, 0.5, 0.2429], ["H", 0.5, 0.8333, 0.2429], ["H", 0.5, 0.3333, 0.2429], ["H", 0.6667, 0.6667, 0.2429], ["H", 0.8333, 0.0, 0.2429], ["H", 0.6667, 0.1667, 0.2429], ["H", 0.8333, 0.5, 0.2429], ["H", 0.0, 0.8333, 0.2429], ["H", 0.0, 0.3333, 0.2429], ["Y", 0.5601, 0.8185, 0.6275], ["O", 0.3998, 0.7535, 0.6649], ["Y", 0.2401, 0.591, 0.6957], ["O", 0.4186, 0.2396, 0.9123], ["O", 0.3328, 0.584, 0.7352], ["O", 0.8245, 0.3538, 0.7941], ["Sr", 0.9233, 0.1968, 0.8059], ["O", 0.0993, 0.7842, 0.9044], ["O", 0.4963, 0.5, 0.5993], ["O", 0.7597, 0.1024, 0.9058], ["Sr", 0.297, 0.349, 0.632], ["Y", 0.5871, 0.8844, 0.8182], ["O", 0.5613, 0.944, 0.7739], ["O", 0.8342, 0.156, 0.9666], ["Sr", 0.9296, 0.828, 0.9302], ["Sr", 0.9553, 0.8604, 0.6262], ["O", 0.8342, 0.654, 0.5988], ["O", 0.9073, 0.2395, 0.8544], ["O", 0.1958, 0.7655, 0.7125], ["Y", 0.3449, 0.5688, 0.8257], ["O", 0.8729, 0.8199, 0.8755], ["Sr", 0.286, 0.828, 0.7676], ["O", 0.6743, 0.3306, 0.9647], ["Sr", 0.6549, 0.1928, 0.7606], ["O", 0.3631, 0.6782, 0.966], ["O", 0.2043, 0.9937, 0.7858], ["Sr", 0.5677, 0.7375, 0.7534], ["O", 0.0043, 0.0168, 0.9647], ["Y", 0.1349, 0.4466, 0.7582], ["O", 0.6512, 0.6702, 0.9186], ["Y", 0.4036, 0.1082, 0.8175], ["O", 0.514, 0.345, 0.6555], ["O", 0.0733, 0.3967, 0.9197], ["O", 0.7079, 0.0377, 0.6532], ["O", 0.4922, 0.7496, 0.8543], ["O", 0.8168, 0.9659, 0.8283], ["O", 0.0636, 0.6097, 0.7689], ["Y", 0.8679, 0.0341, 0.8751], ["Y", 0.1002, 0.3838, 0.8766], ["O", 0.4691, 0.4724, 0.966], ["Y", 0.0268, 0.5531, 0.8131], ["O", 0.1214, 0.4079, 0.663], ["O", 0.3637, 0.6784, 0.6001], ["O", 0.4048, 0.8872, 0.9126], ["O", 0.3213, 0.1783, 0.6005], ["O", 0.8839, 0.6279, 0.8313], ["Sr", 0.9062, 0.2211, 0.6175], ["O", 0.0298, 0.4399, 0.7183], ["O", 0.479, 0.2588, 0.7794], ["O", 0.3205, 0.1628, 0.9669], ["O", 0.534, 0.9878, 0.5995], ["Y", 0.6217, 0.47, 0.9364], ["Y", 0.6584, 0.5051, 0.6247], ["Sr", 0.6781, 0.2268, 0.8705], ["Y", 0.3156, 0.2264, 0.8731], ["O", 0.3204, 0.1527, 0.7198], ["O", 0.9719, 0.4656, 0.5997], ["O", 0.9932, 0.0498, 0.5987], ["Sr", 0.5873, 0.8724, 0.9354], ["Y", 0.5359, 0.2874, 0.6968], ["Y", 0.938, 0.6374, 0.8778], ["Sr", 0.1804, 0.6545, 0.9346], ["Y", 0.7497, 0.737, 0.6888], ["Sr", 0.6536, 0.471, 0.8067], ["Y", 0.8488, 0.3075, 0.9355], ["Y", 0.5636, 0.9663, 0.6875], ["O", 0.5115, 0.3064, 0.8436], ["O", 0.706, 0.8443, 0.5965], ["O", 0.6733, 0.1926, 0.7088], ["O", 0.5388, 0.0395, 0.8368], ["Sr", 0.9407, 0.5937, 0.7278], ["O", 0.8083, 0.647, 0.9652], ["O", 0.2385, 0.0279, 0.8485], ["O", 0.1416, 0.4253, 0.8045], ["O", 0.6837, 0.7025, 0.6475], ["O", 0.9932, 0.4854, 0.9662], ["O", 0.6739, 0.8643, 0.7099], ["O", 0.5032, 0.0048, 0.9663], ["Sr", 0.3167, 0.8349, 0.8665], ["O", 0.1518, 0.3502, 0.5981], ["O", 0.7865, 0.4477, 0.9046], ["O", 0.082, 0.2215, 0.7587], ["Sr", 0.6096, 0.6328, 0.8718], ["O", 0.9849, 0.857, 0.6798], ["Y", 0.2615, 0.1786, 0.761], ["Sr", 0.4647, 0.1192, 0.6276], ["Sr", 0.1657, 0.6269, 0.627], ["O", 0.6944, 0.5298, 0.7094], ["O", 0.1748, 0.8445, 0.9643], ["Sr", 0.92, 0.2256, 0.6946], ["O", 0.2926, 0.7373, 0.8125], ["O", 0.5416, 0.6409, 0.8009], ["O", 0.3171, 0.4293, 0.8623], ["O", 0.0981, 0.5775, 0.8598], ["O", 0.0939, 0.1659, 0.8899], ["O", 0.1606, 0.832, 0.6032], ["Sr", 0.1816, 0.2512, 0.9397], ["Sr", 0.9977, 0.889, 0.8273], ["O", 0.4122, 0.0497, 0.6757], ["Y", 0.2082, 0.9528, 0.6953], ["Y", 0.3558, 0.0236, 0.937], ["O", 0.6581, 0.3246, 0.6]]}, "definitions": "The barrier for holes is the channel's valence edge less the insulator's, and that for electrons is the insulator's conduction edge less the channel's. By our own rule, the glass's valence edge passes over one filled level for every 20 anions, which in oxides usually puts it 0.2 to 0.7 eV under the highest, and with nitrogen can put it further. Its conduction edge passes over up to as many empty levels that are spread over fewer than ten atoms.", "run_times": ["r²SCAN and HSE06 on the channel's crystal (8 atoms): 8 s on 16 vCPUs (Intel Xeon).", "melt, quench and vibrations of the glass with PET-MAD, 6 runs (99 atoms): 1,031 to 2,502 s each on 4 vCPUs (AMD EPYC).", "r²SCAN relaxation of the glass in the DFT code, 6 runs (99 atoms): 324 to 626 s each on 16 vCPUs (AMD EPYC, Intel Xeon).", "levels of the glass in the DFT code, once with HSE06 and twice with dielectric-dependent PBE0, 6 runs (99 atoms): 222 to 485 s each on 16 vCPUs (AMD EPYC, Intel Xeon).", "melt and quench of the insulator on the channel with PET-MAD, 10 runs (270 atoms): 1,021 to 1,315 s each on 16 vCPUs (AMD EPYC).", "r²SCAN relaxation of the stack in the DFT code, 10 runs (366 atoms): 287 to 1,108 s each on 16 vCPUs (Intel Xeon)."]}